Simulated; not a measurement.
{"formula": "Mg2ZrN2", "space_group": "P-3m1", "property": "relaxed structure and formation energy", "method": {"name": "r²SCAN+rVV10", "program": "dft", "known_error": "On layered crystals in our tests, it missed measured formation enthalpies by 0.08 eV per atom and volumes by 1.9% on average. Its competing phases and elements may have used any of our builds. Put on one zero, their energies agreed within 0.13 meV per atom in nine of ten, but about one magnetic run in fifty ended in another state."}, "notes": ["A learned potential took the relaxation's first steps, and DFT finished it. No distortion of lower symmetry was looked for, except any that an order of spins or orbitals brings, so the crystal may be unstable against one.", "The hull is built from a list of measured and predicted phases of these elements, in the same method. Most of those were relaxed by a learned potential and then loosely by DFT, which in a few left the potential's cell as it was.", "In our tests the cohesive energies of 22 transition metals missed by 0.4 eV per atom on average, and a compound carries its elements' errors in proportion.", "The states at the Fermi level are averaged over about 0.1 eV.", "Our list of phases has no other structure of this formula, so none was compared."], "structure": {"cell": {"a": 3.19, "c": 7.717}, "sites": [["Mg", "2d", "1/3", "2/3", 0.3278], ["Zr", "1a", 0, 0, 0], ["N", "2d", "1/3", "2/3", 0.8348]], "relaxed_in": "r²SCAN+rVV10", "before_relaxation": {"source": "a calculated one from the Alexandria database", "space_group": "P-3m1", "cell": {"a": 3.215, "c": 7.78}, "sites": [["Mg", "2d", "1/3", "2/3", 0.3272], ["Zr", "1a", 0, 0, 0], ["N", "2d", "1/3", "2/3", 0.8326]]}}, "values": {"formation_energy_eV_per_atom": -1.241, "energy_above_hull_meV_per_atom": 97, "cohesive_energy_eV_per_atom": 5.08, "band_gap_eV": 0.0, "states_at_fermi_level_per_eV_per_atom": 0.24, "unenhanced_sommerfeld_coefficient_mJ_per_K2_per_mol_of_atoms": 0.55, "density_g_per_cm3": 4.1, "volume_Å3_per_atom": 13.6, "magnetic_order": "none", "dimensions_of_bonding": 2, "is_polar": false, "nearest_neighbours_Å": {"Mg–N": 2.23, "Zr–N": 2.24}, "neighbours": {"Mg": "3 N at 2.23 Å [MgN₃, with angles of 91°]", "Zr": "6 N at 2.24 Å, 6 Mg at 3.13 Å and 6 Zr at 3.19 Å [ZrN₆ octahedron]", "N": "3 Mg at 2.23 Å and 3 Zr at 2.24 Å"}, "shortest_distances_of_other_pairs_Å": {"Mg–Mg": 3.19}, "lowest_mixture_of_other_formulas": [{"formula": "MgZrN2", "space_group": "I4_1/amd", "share_of_atoms": 0.8, "formation_energy_eV_per_atom": -1.672, "structure_is_from": "the Materials Project"}, {"formula": "Mg", "share_of_atoms": 0.2}], "energy_above_that_mixture_meV_per_atom": 97}, "notes_on_the_results": {"notes": ["Through its 3 N, Mg shares edges with 3 Zr, and corners with 6 Mg (Mg–N–Mg 91°) and 3 Zr. Through its 6 N, Zr shares edges with 6 Mg and 6 Zr, and corners with 6 Mg.", "The strongest bonds, judged by their lengths, form layers, and the shortest contact between those is Mg–Mg at 3.23 Å.", "The formation energy is relative to hcp Mg, ω-Zr (lower in r²SCAN+rVV10 than its usual form) and N₂ molecules.", "No lower state came from starting with parallel spins.", "Its electrons could fill whole bands, but these overlap the next by at least 1.67 eV."]}, "run_times": {"relaxation_and_ground_state": ["The learned potential PET-MAD, first guess at the structure, which DFT may not use (5 atoms): 15 s on 4 vCPUs (Intel Xeon).", "r²SCAN+rVV10 single point, 5 runs (5 atoms): from 4 s (605 k-points, light settings) to 17 s (605 k-points, spin-polarised, light settings) on 4 vCPUs (Intel Xeon), summing to 41 s.", "r²SCAN+rVV10 relaxation (5 atoms, 576 k-points, 7 steps): 4 s on one H100 GPU.", "r²SCAN+rVV10 relaxation (5 atoms, 1,701 k-points, 5 steps): 10 s on 4 vCPUs (AMD EPYC 9R45).", "r²SCAN+rVV10 single point with band energies (5 atoms, 735 k-points, bands at 323 k-points): 7 s on 4 vCPUs (Intel Xeon 6975P-C).", "Together these used 4.9 vCPU-minutes and 4 s of an H100."]}}